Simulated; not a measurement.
{"formula": "Zr6RhTe2", "space_group": "P-62m", "property": "optical response and colour of a metal", "method": {"name": "r²SCAN", "program": "dft", "known_error": "In our tests on 21 metals, its reflectance near 633 nm missed the measured one by 4 percentage points in the median, but by 19 to 28 in copper, TiN and AuAl₂, and in an earlier test by 38 in VN."}, "notes": ["The spectrum is that of independent particles, without local fields or spin–orbit coupling. The free electrons' damping isn't calculated, but taken as 0.1 eV. The transitions between bands are smeared by 0.1 eV, and their lifetimes, which would smooth peaks and dips, are left out.", "A reflectance is a flat surface's at normal incidence, and the colour is that of its mirror reflection in daylight. They and ε are means over polarisations. The film is free-standing and has that mean ε, and the sunlight is AM1.5G. The sphere is far smaller than the wavelength, and a value for a range is a mean over photon energy.", "The lowest plasmon is taken as the first energy at which ε₁ rises through zero with an ε₂ under 2, or under 5 if that zero is sharp. The strongest peak of energy loss can lie far higher. Over 8 eV ε₁ often grazes zero, so the plasmon can be many eV wide, and another zero could have counted. Its energy hasn't been tested against measurement."], "values": {"unscreened_plasma_energy_of_free_electrons_eV": 3.21, "least_unscreened_plasma_energy_over_polarisations_eV": 1.82, "polarisation_of_plasmon_and_onset": "along c", "lowest_plasmon_eV": 17.61, "interband_onset_eV": null, "reflectance_percent": {"450 nm": 50, "550 nm": 55, "633 nm": 55, "650 nm": 55}, "permittivity_at_633_nm": {"ε1": 2.3, "ε2": 24}, "interband_ε2": {"0.5 eV": 44, "0.75 eV": 47, "1 eV": 31, "1.25 eV": 38, "1.5 eV": 32, "2 eV": 24, "3 eV": 14, "5 eV": 8.1}, "colour_CIELAB": {"L*": 79, "a*": 0, "b*": 4, "C*": 4}, "sunlight_absorbed_by_an_opaque_piece_percent": 42, "daylight_through_a_10_nm_film_percent": 21, "width_of_hyperbolic_range_eV": 0.06, "absorption_of_a_small_sphere_in_water_um2_per_um3": {"400 to 700 nm": 15, "700 to 1350 nm": 4.2}, "mean_interband_ε2_from_800_to_2500_nm": 40}, "structure": {"cell": {"a": 7.829, "c": 3.682}, "sites": [["Zr", "3f", 0.4083, 0, 0], ["Zr", "3g", 0.7538, 0, 0.5], ["Rh", "1a", 0, 0, 0], ["Te", "2d", "1/3", "2/3", 0.5]], "relaxed_in": "r²SCAN", "starting_structure": "a calculated one, made by putting other elements into a structure from the Materials Project or the Crystallography Open Database and relaxing it with the learned potential PET-OMat"}, "ground_state": {"method": "r²SCAN", "program": "dft", "energy_above_hull_meV_per_atom": 0, "magnetic_order": "none"}, "notes_on_the_results": {"notes": ["The free electrons' plasma energy is 3.21 eV (1.8 across c and 4.9 along c). The plasmon is given for light polarised along c, where the crystal conducts best. That polarisation's ε₁ first rises through zero at 0.96 eV, but with an ε₂ of 33 that is too damped to count as a plasmon. The lowest zero that is sharp, or has little loss, is the plasmon at 17.61 eV.", "Up to 8 eV, the mean ε₂ of the transitions between bands has a local peak of 60 at 0.6 eV. For light polarised along c, the ε₂ of the transitions between bands is already over 1 at 0.3 eV, the lowest energy that is looked at, so no onset is given. A clear window, in which it stays under 1 just above the plasmon, is looked for only where the plasmon lies under 5 eV.", "At 633 nm, by axis, ε is 4.7 + 24i across c and −2.6 + 25i along c. Depending on the polarisation, it reflects 54% across c and 59% along c, a contrast of 5 points.", "The absorption of a small sphere of it in water has no strong, clear peak between 0.5 and 5 eV, but rises to 66 μm² per μm³ by 5 eV. The sphere's plasmon needs ε₁ near −3.5 and a small ε₂.", "From 0.44 eV to 0.50 eV the crystal is hyperbolic: ε₁ is negative for one polarisation and positive for another, and in both larger in size than ε₂. The loss matters least at 0.48 eV, where ε is 50 + 46i across c and −63 + 57i along c. Its lower end is set by the positive ε₁, and just beyond it ε is 41 + 41i across c. Its upper end is set by the negative ε₁, and just beyond it ε is −52 + 54i along c."]}, "run_times": {"this_property": ["r²SCAN single point with independent-particle optics (9 atoms, 432 k-points, 153 bands, k·p interpolation between the k-points): 2.8 min on 4 vCPUs (Intel Xeon)."]}}